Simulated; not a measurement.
{"formula": "KPd2F5", "space_group": "Pnma", "property": "band gap", "method": {"name": "HSE06, without phonons or spin–orbit coupling", "program": "dft", "known_error": "In our one test on a magnet of a 4d or 5d metal HSE06's gap was about 2 eV wider than the measured one, and in 44 magnetic insulators of 3d metals it missed by 0.7 eV on average."}, "notes": ["Excitations within a partly filled d shell can absorb light far below this gap.", "Coordinates of k are in the reciprocal axes of the conventional cell.", "The remaining notes are on the crystal's structure and ground state.", "r²SCAN can choose the wrong magnetic order, or give one to a crystal that really has none."], "values": {"band_gap_eV": 2.74, "gap_type": "indirect, but nearly direct", "valence_top_at": "Γ", "conduction_bottom_at": "zone-boundary point k = (0, 0.5, 0.5)", "least_direct_gap_eV": 2.76, "least_direct_gap_at": "Γ"}, "structure": {"cell": {"a": 6.122, "b": 7.465, "c": 10.635}, "sites": [["K", "4c", 0.0146, 0.25, 0.3684], ["Pd", "4a", 0, 0, 0], ["Pd", "4c", 0.194, 0.25, 0.7145], ["F", "4c", 0.0464, 0.25, 0.099], ["F", "8d", 0.1838, 0.0674, 0.5808], ["F", "8d", 0.2101, 0.0562, 0.8405]], "relaxed_in": "r²SCAN", "starting_structure": "a calculated one from the Materials Project"}, "ground_state": {"method": "r²SCAN", "program": "dft", "energy_above_hull_meV_per_atom": 8, "band_gap_eV": 1.04, "magnetic_order": "antiferromagnetic"}, "run_times": {"this_property": ["HSE06 single point with band energies (32 atoms, 18 k-points, bands at 6 k-points, spin-polarised): 73 s on 32 vCPUs (AMD EPYC)."]}}